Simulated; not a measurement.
{"formula": "MgMnP2O7", "space_group": "P2_1/c", "property": "band gap and magnetic moments under pressure", "method": {"name": "r²SCAN+U (U = 1.7 eV on Mn), from cells of slightly less and more volume with the shape and atoms relaxed, at 0 K", "program": "dft", "known_error": "In our tests of r²SCAN on nine mostly stiff crystals without moments, the gap's dE/d ln V was on average 1.0 eV from the measured one and its dE/dP 7 meV per GPa, though a soft crystal's error per GPa can be many times that, and those tests say nothing of a magnet's slopes."}, "notes": ["The remaining notes are on the crystal's structure and ground state.", "In our tests on oxides of divalent Mn or Ni, the gap in r²SCAN with a U was mostly too narrow, by up to 1.8 eV.", "r²SCAN+U can choose the wrong magnetic order, or give one to a crystal that really has none."], "caution": "Some of these results are doubtful; see the notes after them.", "values": {"gap_slope_with_pressure_meV_per_GPa": -6.2, "gap_slope_with_log_volume_eV": 0.72, "least_direct_gap_slope_with_log_volume_eV": 0.43, "log_moment_slope_with_log_volume": 0.02, "hydrostatic_bulk_modulus_GPa": 116}, "structure": {"cell": {"a": 7.043, "b": 8.491, "c": 9.107, "beta": 112.9}, "sites": [["Mg", "4e", 0.1967, 0.0607, 0.3173], ["Mn", "4e", 0.2638, 0.0685, 0.8952], ["P", "4e", 0.0301, 0.72, 0.9663], ["P", "4e", 0.4352, 0.7355, 0.2533], ["O", "4e", 0.0114, 0.0889, 0.656], ["O", "4e", 0.0404, 0.6183, 0.3961], ["O", "4e", 0.1226, 0.2231, 0.4523], ["O", "4e", 0.25, 0.6719, 0.0953], ["O", "4e", 0.3811, 0.2377, 0.296], ["O", "4e", 0.3765, 0.6064, 0.7956], ["O", "4e", 0.4651, 0.6096, 0.3801]], "relaxed_in": "r²SCAN+U (U = 1.7 eV on Mn)", "starting_structure": "a calculated one from the Materials Project"}, "ground_state": {"method": "r²SCAN+U", "program": "dft", "energy_above_hull_meV_per_atom": 5, "band_gap_eV": 4.51, "magnetic_order": "antiferromagnetic"}, "notes_on_the_results": {"notes": ["With 2% less and more volume (steps of 0.02 in ln V), and the shape and atoms relaxed, in the same magnetic order, the pressure changes by +2.45 and −2.20 GPa, which is a bulk modulus of 116 GPa. Each 1% of volume changes a by 0.25%, b by 0.30% and c by 0.39%, and the angles too.", "The r²SCAN+U gap changes by −18 meV when squeezed and by +11 meV when stretched, so dE/d ln V is 0.72 eV and dE/dP is −6.2 meV per GPa. The two sides differ, so that slope is rough.", "The least direct gap changes by −12 meV when squeezed and by +5 meV when stretched, so its dE/d ln V is 0.43 eV and its dE/dP is −3.7 meV per GPa. The two sides differ, so that slope is rough.", "The integral of the spin density's size, which is 0.45 μB per atom, changes by −0.04% when squeezed and by +0.04% when stretched, so d ln m/d ln V is 0.02.", "A slope of under 1 eV in the volume is within the method's error, so even its sign is unsure.", "The remaining notes are on the crystal's structure and ground state.", "The crystal lies 5 meV per atom above another structure of this formula, one from the Materials Project in space group C2."]}, "run_times": {"this_property": ["r²SCAN+U relaxation in a fixed cell, 7 runs (44 atoms, 72 k-points, spin-polarised): from 47 s (2 steps) to 3.8 min (6 steps) on 16 vCPUs, summing to 14 min.", "r²SCAN+U single point with band energies, 3 runs (44 atoms, 72 k-points, spin-polarised): from 44 s (bands at 49 k-points) to 98 s (bands at 48 k-points) on 16 vCPUs, summing to 3.1 min.", "Together these used 4.6 vCPU-hours."]}}